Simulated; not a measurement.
{"formula": "Ti4Mo3Cu", "space_group": "Pmmm", "property": "plasma frequency and Fermi velocity", "method": {"name": "r²SCAN", "program": "The DFT code and BoltzTraP2 26.3.1", "known_error": "In our tests on 28 metals, its plasma frequencies missed the measured ones by 13% in the median and were mostly too high, most of all in the magnets Fe and FeSn, at 1.7 and 2.6 times the measured."}, "notes": ["BoltzTraP2 interpolated the bands from 1890 irreducible k-points. The sums over the Fermi surface are at 300 K, without spin–orbit coupling. The plasma frequency is Drude's, unscreened. All electrons are taken to have one mean free path λ, which isn't calculated. Correlations that make electrons heavier are left out."], "structure": {"cell": {"a": 3.172, "b": 4.502, "c": 8.601}, "sites": [["Ti", "1a", 0, 0, 0], ["Ti", "1c", 0, 0, 0.5], ["Ti", "2r", 0, 0.5, 0.2472], ["Mo", "1f", 0.5, 0.5, 0], ["Mo", "2s", 0.5, 0, 0.2567], ["Cu", "1h", 0.5, 0.5, 0.5]], "relaxed_in": "r²SCAN", "starting_structure": "a calculated one from the Alexandria database"}, "values": {"plasma_frequency_eV": 4.9, "rms_fermi_velocity_1e5_m_per_s": 3.84, "resistivity_times_mean_free_path_1e-16_ohm_m2": 8.46, "lowest_plasma_frequency_eV": 3.54, "highest_plasma_frequency_eV": 6.15, "resistivity_times_mean_free_path_along_best_axis_1e-16_ohm_m2": 5.53, "resistivity_times_mean_free_path_along_worst_axis_1e-16_ohm_m2": 14.9}, "ground_state": {"method": "r²SCAN", "program": "dft", "energy_above_hull_meV_per_atom": 58, "magnetic_order": "none"}, "notes_on_the_results": {"notes": ["The plasma frequency is 6.15 eV along a, 4.67 along b and 3.54 along c, with a root mean square of 4.90. On their own k-mesh, these sums have 0.96 states per eV and atom at the Fermi level.", "The resistivity times λ is 5.53 × 10⁻¹⁶ Ω m² along a, 9.36 along b and 14.9 along c, with a harmonic mean of 8.46."]}, "run_times": {"this_property": ["r²SCAN single point with band energies (8 atoms, 378 k-points, bands at 120 k-points): 17 s on 4 vCPUs (AMD EPYC).", "r²SCAN single point with band energies, 7 runs (8 atoms, 378 k-points): from 9 s (bands at 288 k-points) to 15 s (bands at 320 k-points) on 16 vCPUs (AMD EPYC), summing to 85 s.", "BoltzTraP2, band interpolation and Boltzmann transport, 4 runs (8 atoms, 9 bands): from 4 s (120 irreducible k-points) to 23 s (1,890 irreducible k-points) on 4 vCPUs (AMD EPYC), summing to 41 s.", "Together these used 27 vCPU-minutes."]}}